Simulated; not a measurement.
{"material": "amorphous SiO₂/largely crystalline HfO₂ with an oxide layer of 75% Dy and 25% Zr", "family": "dipole layers between amorphous silica and largely crystalline hafnia", "design": {"dopant": "Dy", "codopant": "Zr", "share": 25}, "added_cations_1e14_per_cm2": {"Dy": 5.44, "Zr": 1.81}, "method": "Learned potentials made this structure. NEP89 quenched the two films, and PET-MAD relaxed them, and then, with every mass set to 25 u, melted the middle of the stack at 5000 K, held it at 3200 K for 4.5 ps, cooled it to 1400 K in 9 ps and then to 100 K, and relaxed it. r²SCAN in our DFT code at 500 eV (PAW, Γ point, dipole correction) then relaxed it for up to 12 steps, towards 0.12 eV/Å. Atoms tagged 0 stayed where the potentials put them, and those tagged 2 moved as one body. The undoped stacks' and crystalline oxides' values were calculated beforehand in our DFT code, with the same PAW files. A threshold shift is the vacuum step of a blank, which is the same stack with a layer of HfO₂, less this stack's. The learned potential is poor for open 4f shells, so it melted Y in place of Dy, and only the DFT relaxation tells the two apart. There Dy is trivalent, with its 4f electrons held in the core, so their levels are left out of the gap.", "check_against_measurements": "This method missed its check: for six elements, differences between mean shifts were 0.32 V off, where 0.25 was allowed and predicting no change gives 0.44. That supports a large change's direction, and not its size. The other quantities are unchecked. Measured with Dy alone, in other stacks: about −0.25 V from a 1 nm cap, of which an unknown share reached the interface (Van Elshocht et al., Journal of Vacuum Science and Technology B 27, 209, 2009). No measured shift was compared for Zr.", "limits": "There is no silicon channel, gate metal or fixed charge, and the layer was put at the interface by hand. The potentials have no explicit long-range electrostatics. PET-MAD's energies favour large dipoles more than r²SCAN's do, so it probably exaggerates differences between layers. The slab's free faces can set its gap. The melt's height is fixed by an assumed volume for each oxide, which the added thickness mostly repeats.", "note": "This is one small glass. Its step scatters from glass to glass by 0.6 to 1.2 V, depending on the layer, so only the mean of many is a prediction. A state's shares are as our DFT code divides it among the atoms, and another division would give other shares.", "caution": "Some of these results are doubtful; see the notes after them.", "zero_of_the_shifts": "The blank only adds HfO₂ to HfO₂, which should shift nothing, yet its vacuum step lies 0.26 ± 0.05 V from that of the stack with no layer, for an unknown cause. So the zero of these shifts is unsure by about that much, and those from the blank were mostly more negative than the measured ones.", "threshold_shift_of_all_cells_V": {"mean": -0.361, "standard_error": 0.074, "cells": 127, "mean_from_the_stack_with_no_layer": -0.1}, "r2SCAN": {"vacuum_step_hafnia_less_silica_eV": -1.294, "slab_gap_eV": 4.304, "highest_filled_state_shares": {"O": 0.96, "Si": 0.0, "Hf": 0.04, "Dy": 0.0, "Zr": 0.0}, "lowest_empty_state_shares": {"O": 0.43, "Si": 0.0, "Hf": 0.43, "Dy": 0.06, "Zr": 0.08}, "threshold_shift_V": -0.612, "largest_force_left_eV_per_angstrom": 0.099, "dopants": {"Dy": {"effective_coordination_number": 5.23, "oxygen_bond_angstrom": 2.263, "share_of_its_oxygens_on_Si": 0.56, "share_of_its_oxygens_on_Hf": 0.52}, "Zr": {"effective_coordination_number": 5.11, "oxygen_bond_angstrom": 2.074, "share_of_its_oxygens_on_Si": 0.3, "share_of_its_oxygens_on_Hf": 0.7}}, "Si_O_Si_bridges": 40, "oxygens_on_one_Si": 16, "O_O_bonds": 0}, "structure_from_the_learned_potentials": {"cell_angstrom": [10.5, 10.5, 29.0], "elements": "O O O O O Si O Si O O O O Si O Si O Si O Si O O O O Si O Si Si Si O Si O O O Si O Si Si O Si Si O O Si O O Si O Si O O O O O O O Si Si O O O O Si O O O O O O Si O O Si O Hf O O O O Hf Hf O O Hf O O Hf O O Hf O Hf O O O O O Hf O Hf O O O O O O O Hf O O O Hf Hf Hf O O Hf O Hf Hf O O O Hf Hf Hf O O O O O O Hf Hf Hf O O Hf O O O O O O Hf O Dy O O O Dy O Dy O Dy O Dy O O Zr O O O O Zr Dy", "tags": "000101110101011001100000000101101110000000101101110011000101111110111101122221211211221121212222121122221221211221121212221111222112111211111212111111111111111111111", "positions_angstrom": [[1.98, 3.914, 7.805], [7.871, 2.614, 7.923], [5.545, 5.747, 6.427], [5.422, 7.725, 10.315], [4.013, 0.08, 5.847], [2.329, 2.318, 11.246], [5.387, 4.957, 10.415], [1.114, 6.027, 11.181], [9.98, 6.447, 5.045], [8.401, 4.474, 12.927], [4.756, 4.007, 8.194], [6.056, 1.023, 12.113], [0.583, 4.335, 8.534], [6.551, 10.038, 9.938], [2.292, 8.851, 11.685], [0.914, 9.46, 8.784], [7.845, 2.907, 6.308], [1.526, 7.559, 11.015], [2.069, 10.487, 9.379], [8.814, 4.104, 5.786], [8.344, 1.584, 5.472], [6.611, 7.559, 8.104], [1.002, 4.284, 5.391], [5.262, 9.753, 6.463], [1.362, 9.98, 6.27], [8.335, 0.04, 5.995], [10.143, 5.045, 5.885], [8.219, 9.476, 14.624], [5.351, 8.254, 5.839], [1.0, 6.4, 16.188], [8.984, 10.311, 13.528], [2.798, 0.661, 8.098], [10.087, 5.844, 11.783], [6.585, 1.078, 10.524], [1.162, 2.764, 12.291], [9.176, 7.733, 5.683], [5.084, 4.227, 6.625], [10.095, 8.07, 6.98], [2.203, 3.553, 6.217], [0.196, 9.522, 7.336], [6.27, 3.27, 6.057], [4.989, 9.603, 8.05], [4.85, 1.964, 12.876], [9.394, 0.018, 7.25], [8.131, 1.613, 10.276], [4.724, 3.632, 9.753], [2.123, 1.965, 5.912], [5.905, 6.344, 11.078], [7.82, 7.89, 14.396], [2.555, 2.825, 15.467], [6.756, 10.362, 6.334], [8.835, 9.25, 5.066], [4.466, 9.228, 15.731], [5.089, 3.521, 13.06], [10.26, 2.956, 8.707], [2.582, 0.539, 6.499], [6.294, 7.138, 6.556], [2.98, 9.577, 10.369], [7.734, 7.048, 5.876], [7.542, 6.32, 11.106], [8.599, 4.156, 10.2], [8.612, 5.167, 11.478], [1.045, 5.882, 17.72], [1.307, 9.833, 12.44], [1.578, 1.268, 10.244], [10.331, 5.324, 7.488], [3.229, 3.386, 10.366], [1.03, 5.178, 9.823], [8.72, 2.8, 9.298], [5.605, 2.25, 9.927], [3.7, 4.014, 5.808], [5.907, 8.732, 9.111], [2.014, 5.417, 12.374], [1.816, 7.274, 22.427], [5.314, 0.591, 23.955], [0.066, 0.905, 22.129], [5.313, 3.398, 23.893], [9.399, 7.541, 17.828], [8.817, 2.024, 22.422], [3.512, 8.181, 19.705], [3.114, 10.065, 19.256], [1.814, 0.592, 23.95], [0.225, 9.424, 17.069], [6.013, 9.902, 18.973], [5.317, 8.651, 23.901], [5.317, 7.275, 22.432], [7.251, 3.239, 18.848], [1.573, 1.655, 20.363], [3.567, 9.94, 23.527], [6.812, 10.18, 15.055], [0.068, 9.942, 23.525], [3.928, 7.192, 18.067], [3.565, 0.906, 22.135], [8.816, 5.839, 23.952], [5.311, 5.838, 23.955], [7.07, 8.683, 21.95], [0.95, 2.184, 16.434], [0.066, 6.158, 22.133], [0.19, 2.947, 19.33], [5.358, 7.645, 20.358], [1.814, 5.838, 23.948], [3.565, 6.158, 22.132], [1.812, 3.398, 23.888], [7.065, 6.159, 22.14], [5.042, 6.036, 15.272], [3.559, 3.428, 21.938], [0.063, 4.687, 23.517], [7.268, 1.128, 17.44], [0.065, 8.678, 21.947], [5.244, 1.768, 20.191], [4.418, 2.65, 16.053], [3.562, 4.688, 23.519], [5.314, 2.024, 22.426], [9.808, 3.082, 17.46], [0.909, 0.327, 15.715], [7.067, 9.941, 23.531], [7.471, 5.218, 16.303], [1.814, 2.023, 22.419], [7.1, 1.121, 19.447], [1.819, 8.649, 23.896], [8.814, 3.4, 23.891], [0.061, 3.429, 21.934], [7.105, 8.148, 19.393], [5.828, 10.0, 16.88], [10.326, 10.401, 20.086], [9.075, 1.852, 20.238], [7.064, 3.432, 21.94], [7.066, 0.909, 22.141], [8.817, 8.65, 23.904], [6.724, 6.128, 18.791], [8.426, 9.9, 19.77], [7.064, 4.689, 23.524], [0.125, 6.722, 19.291], [3.416, 1.46, 19.264], [0.551, 8.864, 19.076], [8.82, 0.592, 23.952], [5.276, 6.003, 17.275], [9.926, 4.781, 19.639], [9.045, 9.299, 16.036], [1.279, 8.003, 16.205], [4.673, 4.141, 17.363], [3.574, 8.682, 21.945], [0.131, 0.741, 18.269], [8.817, 7.278, 22.432], [10.028, 6.078, 15.466], [0.356, 4.505, 13.74], [3.499, 1.527, 12.073], [5.443, 6.333, 12.622], [1.895, 7.12, 20.305], [6.524, 4.808, 14.098], [4.648, 1.23, 14.315], [7.747, 4.903, 20.168], [10.341, 2.726, 14.83], [3.502, 6.378, 13.741], [1.971, 2.727, 18.217], [0.333, 0.851, 13.512], [3.443, 8.369, 12.755], [8.725, 7.095, 20.326], [8.345, 7.055, 16.214], [6.706, 8.121, 17.253], [4.396, 1.187, 17.401], [1.929, 5.63, 15.104], [6.402, 2.998, 15.479], [7.784, 3.141, 16.968], [5.023, 9.636, 13.802]]}, "structure_after_r2SCAN": {"cell_angstrom": [10.5, 10.5, 29.0], "elements": "O O O O O Si O Si O O O O Si O Si O Si O Si O O O O Si O Si Si Si O Si O O O Si O Si Si O Si Si O O Si O O Si O Si O O O O O O O Si Si O O O O Si O O O O O O Si O O Si O Hf O O O O Hf Hf O O Hf O O Hf O O Hf O Hf O O O O O Hf O Hf O O O O O O O Hf O O O Hf Hf Hf O O Hf O Hf Hf O O O Hf Hf Hf O O O O O O Hf Hf Hf O O Hf O O O O O O Hf O Dy O O O Dy O Dy O Dy O Dy O O Zr O O O O Zr Dy", "tags": "000101110101011001100000000101101110000000101101110011000101111110111101122221211211221121212222121122221221211221121212221111222112111211111212111111111111111111111", "positions_angstrom": [[1.98, 3.914, 7.805], [7.871, 2.614, 7.923], [5.545, 5.747, 6.427], [5.487, 7.796, 10.371], [4.013, 0.08, 5.847], [2.379, 2.186, 11.183], [5.327, 4.968, 10.457], [1.113, 5.994, 11.186], [9.98, 6.447, 5.045], [8.44, 4.269, 12.808], [4.756, 4.007, 8.194], [6.106, 0.729, 11.917], [0.583, 4.335, 8.534], [6.73, 10.023, 9.74], [2.296, 8.727, 11.496], [0.914, 9.46, 8.784], [7.845, 2.907, 6.308], [1.555, 7.467, 10.771], [2.084, 10.448, 9.348], [8.814, 4.104, 5.786], [8.344, 1.584, 5.472], [6.611, 7.559, 8.104], [1.002, 4.284, 5.391], [5.262, 9.753, 6.463], [1.362, 9.98, 6.27], [8.335, 0.04, 5.995], [10.143, 5.045, 5.885], [8.309, 8.841, 14.294], [5.351, 8.254, 5.839], [1.133, 5.837, 16.003], [8.956, 9.722, 13.158], [2.798, 0.661, 8.098], [10.061, 5.828, 11.745], [6.678, 1.028, 10.39], [1.229, 2.621, 12.231], [9.176, 7.733, 5.683], [5.084, 4.227, 6.625], [10.095, 8.07, 6.98], [2.203, 3.553, 6.217], [0.196, 9.522, 7.336], [6.27, 3.27, 6.057], [4.989, 9.603, 8.05], [4.875, 1.575, 12.711], [9.394, 0.018, 7.25], [8.213, 1.612, 10.263], [4.752, 3.608, 9.754], [2.123, 1.965, 5.912], [5.845, 6.351, 11.136], [7.899, 7.255, 14.111], [2.608, 2.201, 15.182], [6.756, 10.362, 6.334], [8.835, 9.25, 5.066], [4.602, 8.458, 15.161], [5.109, 3.126, 12.91], [10.26, 2.956, 8.707], [2.582, 0.539, 6.499], [6.294, 7.138, 6.556], [3.048, 9.507, 10.246], [7.734, 7.048, 5.876], [7.476, 6.257, 11.193], [8.555, 4.202, 10.112], [8.607, 5.13, 11.453], [1.148, 5.36, 17.527], [1.23, 9.689, 12.148], [1.542, 1.21, 10.187], [10.331, 5.324, 7.488], [3.275, 3.285, 10.354], [1.036, 5.057, 9.878], [8.734, 2.822, 9.275], [5.696, 2.251, 9.899], [3.7, 4.014, 5.808], [5.941, 8.732, 9.079], [1.98, 5.511, 12.446], [1.923, 6.59, 22.076], [5.421, -0.093, 23.603], [0.173, 0.22, 21.777], [5.42, 2.714, 23.541], [9.501, 7.034, 17.552], [8.924, 1.34, 22.07], [3.606, 7.58, 19.382], [3.276, 9.467, 18.912], [1.921, -0.093, 23.598], [0.366, 8.854, 16.687], [6.129, 9.301, 18.589], [5.424, 7.967, 23.549], [5.424, 6.591, 22.08], [7.363, 2.628, 18.433], [1.662, 0.954, 20.014], [3.674, 9.256, 23.175], [6.919, 9.57, 14.759], [0.174, 9.258, 23.173], [4.017, 6.596, 17.744], [3.672, 0.222, 21.783], [8.923, 5.155, 23.6], [5.418, 5.154, 23.603], [7.177, 7.999, 21.598], [0.996, 1.624, 16.148], [0.172, 5.474, 21.781], [0.314, 2.402, 19.063], [5.452, 7.026, 20.01], [1.921, 5.154, 23.596], [3.672, 5.474, 21.78], [1.919, 2.714, 23.536], [7.172, 5.475, 21.788], [5.038, 5.482, 15.159], [3.666, 2.744, 21.586], [0.17, 4.003, 23.165], [7.369, 0.511, 17.032], [0.172, 7.994, 21.595], [5.373, 1.136, 19.831], [4.47, 2.082, 15.765], [3.669, 4.004, 23.167], [5.421, 1.34, 22.074], [9.917, 2.514, 17.257], [0.861, -0.194, 15.305], [7.174, 9.257, 23.179], [7.55, 4.646, 16.024], [1.921, 1.339, 22.067], [7.223, 0.514, 19.033], [1.926, 7.965, 23.544], [8.921, 2.716, 23.539], [0.168, 2.745, 21.582], [7.209, 7.573, 19.072], [5.841, 9.332, 16.477], [10.478, 9.817, 19.699], [9.197, 1.249, 19.878], [7.171, 2.748, 21.588], [7.173, 0.225, 21.789], [8.924, 7.966, 23.552], [6.863, 5.535, 18.491], [8.559, 9.304, 19.41], [7.171, 4.005, 23.172], [0.198, 6.191, 19.048], [3.54, 0.867, 18.912], [0.746, 8.282, 18.72], [8.927, -0.092, 23.6], [5.348, 5.303, 17.095], [10.03, 4.216, 19.362], [9.196, 8.661, 15.658], [1.542, 7.428, 15.85], [4.68, 3.47, 17.194], [3.681, 7.998, 21.593], [0.254, 0.11, 17.859], [8.924, 6.593, 22.081], [10.163, 5.603, 15.277], [0.43, 4.202, 13.579], [3.515, 1.263, 11.898], [5.336, 6.431, 12.666], [2.009, 6.489, 19.989], [6.473, 4.453, 13.89], [4.75, 0.678, 14.061], [7.867, 4.241, 19.816], [10.275, 2.324, 14.667], [3.441, 6.543, 14.088], [2.059, 2.141, 17.929], [0.137, 0.547, 13.219], [3.376, 8.272, 12.604], [8.807, 6.478, 20.005], [8.418, 6.487, 15.96], [6.786, 7.532, 16.928], [4.471, 0.534, 17.032], [2.077, 4.998, 15.011], [6.433, 2.514, 15.184], [7.923, 2.514, 16.55], [5.286, 9.137, 13.248]]}, "notes_on_the_results": {"known_limit": "Where our DFT code holds a lanthanide's 4f shell in the core, it uses pslibrary's PAW files with an added f projector. That projector was set by agreement with VASP, so a repeat in VASP isn't wholly independent. "}, "run_times": ["melt and quench of 2 cells with the learned potential PET-MAD, 64 runs (165 atoms): 3,005 to 5,240 s each on 4 vCPUs (AMD EPYC).", "r²SCAN relaxation in our DFT code, 128 runs (165 atoms): 149 to 958 s each on 16 vCPUs (AMD EPYC, Intel Xeon).", "HSE06 single point in our DFT code, 4 runs (165 atoms): 611 to 1,019 s each on 16 vCPUs (AMD EPYC, Intel Xeon)."]}